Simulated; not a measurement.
{"series": "Fluorite oxides with 1 Y on cation sites and 1 H on anion sites, in a cell of 32 formula units, stress-free", "what_changes": "the host", "about": "These values are gathered from the members' own records, and the series may have further members that aren't given here. A pair of members is compared in the methods that have both. The methods disagree on it if two put it in opposite orders, each by more than any stated margin, and it's otherwise too close to tell if one is within that margin. Signs are counted likewise. A percentage is null where the mean size is within the margin. Agreement between methods doesn't show that they're right.", "quantities": [{"quantity": "the monoclinic (P2₁/c) phase's energy over the polar phase's, in meV per formula unit", "methods_and_checks": ["DFT, from structures that the learned potential PET-MAD proposed. Each semilocal functional has its own relaxations, and any other method is a single point on those of r²SCAN+rVV10. The nearest checks against measurements follow, for r²SCAN+rVV10. The tetragonal phase's energy over the monoclinic's at 0 K, against the heats of that change in hot HfO2 and ZrO2: 28% too high on 2 values (mark 30%); the change is 98% off. This missed our marks. Whether the dopants with which one lab found a high remanent polarisation (Y, La, Sr, Ba, Nd, Sm and Er) favour polar over monoclinic HfO2, at 6.25%, more than those with a low one (Al, Ga, In, Mg, Co and Ni): 42 of 42 pairs go the right way. This met our marks. The order within either group wasn't tested. Which way HfO2's phases move with more Y, Sr, Ba, Mg or Ce, against experiment: 5 of 6 go the right way. This met our marks. The wrong one is Mg's."], "members": [{"member": "Hf0.5Zr0.5O2", "r²SCAN+rVV10": -35.2, "r²SCAN": -52.0, "PBEsol": -52.7, "LDA": -40.4, "HSE06": -62.7}, {"member": "HfO2", "r²SCAN+rVV10": -40.5, "r²SCAN": -58.0, "PBEsol": -57.1, "LDA": -45.9, "HSE06": -66.4}, {"member": "ZrO2", "r²SCAN+rVV10": -31.0, "r²SCAN": -47.3, "PBEsol": -49.4, "LDA": -36.3, "HSE06": -60.1}], "agreement": {"margin": 2.0, "all methods": {"on_each_member's_sign": {"agree": 3, "disagree": 0}, "on_each_pair's_order": {"agree": 3, "disagree": 0}}, "r²SCAN against r²SCAN+rVV10": {"on_each_member's_sign": {"agree": 3, "disagree": 0}, "on_each_pair's_order": {"agree": 3, "disagree": 0}, "mean_difference": -16.9, "mean_absolute_difference_as_percent_of_the_mean_size": 47.4, "mean_absolute_difference_in_changes_between_members_as_percent_of_their_mean_size": 12.6}, "PBEsol against r²SCAN+rVV10": {"on_each_member's_sign": {"agree": 3, "disagree": 0}, "on_each_pair's_order": {"agree": 3, "disagree": 0}, "mean_difference": -17.5, "mean_absolute_difference_as_percent_of_the_mean_size": 49.2, "mean_absolute_difference_in_changes_between_members_as_percent_of_their_mean_size": 18.9}, "LDA against r²SCAN+rVV10": {"on_each_member's_sign": {"agree": 3, "disagree": 0}, "on_each_pair's_order": {"agree": 3, "disagree": 0}, "mean_difference": -5.3, "mean_absolute_difference_as_percent_of_the_mean_size": 14.9, "mean_absolute_difference_in_changes_between_members_as_percent_of_their_mean_size": 2.1}, "HSE06 against r²SCAN+rVV10": {"on_each_member's_sign": {"agree": 3, "disagree": 0}, "on_each_pair's_order": {"agree": 3, "disagree": 0}, "mean_difference": -27.5, "mean_absolute_difference_as_percent_of_the_mean_size": 77.3, "mean_absolute_difference_in_changes_between_members_as_percent_of_their_mean_size": 33.7}}}, {"quantity": "the tetragonal (P4₂/nmc) phase's energy over the polar phase's, in meV per formula unit", "methods_and_checks": ["DFT, from structures that the learned potential PET-MAD proposed. Each semilocal functional has its own relaxations, and any other method is a single point on those of r²SCAN+rVV10. The nearest checks against measurements follow, for r²SCAN+rVV10. The tetragonal phase's energy over the monoclinic's at 0 K, against the heats of that change in hot HfO2 and ZrO2: 28% too high on 2 values (mark 30%); the change is 98% off. This missed our marks. Whether the dopants with which one lab found a high remanent polarisation (Y, La, Sr, Ba, Nd, Sm and Er) favour polar over monoclinic HfO2, at 6.25%, more than those with a low one (Al, Ga, In, Mg, Co and Ni): 42 of 42 pairs go the right way. This met our marks. The order within either group wasn't tested. Which way HfO2's phases move with more Y, Sr, Ba, Mg or Ce, against experiment: 5 of 6 go the right way. This met our marks. The wrong one is Mg's."], "members": [{"member": "Hf0.5Zr0.5O2", "r²SCAN+rVV10": 48.6, "r²SCAN": 51.5, "PBEsol": 45.4, "LDA": 33.3, "HSE06": 49.8}, {"member": "HfO2", "note": "Its own record lists a doubt. In r²SCAN, the tetragonal phase distorted past our own limits for counting it as that phase.", "r²SCAN+rVV10": 75.2, "PBEsol": 69.5, "LDA": 62.1}, {"member": "ZrO2", "r²SCAN+rVV10": 24.5, "r²SCAN": 28.5, "PBEsol": 23.4, "LDA": 7.0, "HSE06": 29.8}]}, {"quantity": "the polar phase's gap, in eV", "methods_and_checks": ["DFT, from structures that the learned potential PET-MAD proposed. Each semilocal functional has its own relaxations, and any other method is a single point on those of r²SCAN+rVV10. The gap counts a defect's level. The nearest checks against measurements follow. The HSE06 gap, against a film of Hf0.5Zr0.5O2: 6% too high on 1 value (mark 10%). This met our marks."], "members": [{"member": "Hf0.5Zr0.5O2", "r²SCAN+rVV10": 4.55, "r²SCAN": 4.55, "PBEsol": 4.0, "LDA": 4.02, "HSE06": 5.67}, {"member": "HfO2", "r²SCAN+rVV10": 4.85, "r²SCAN": 4.87, "PBEsol": 4.28, "LDA": 4.26, "HSE06": 5.99}, {"member": "ZrO2", "r²SCAN+rVV10": 4.37, "r²SCAN": 4.38, "PBEsol": 3.85, "LDA": 3.86, "HSE06": 5.48}], "agreement": {"margin": 0.03, "all methods": {"on_each_member's_sign": {"agree": 3, "disagree": 0}, "on_each_pair's_order": {"agree": 3, "disagree": 0}}, "r²SCAN against r²SCAN+rVV10": {"on_each_member's_sign": {"agree": 3, "disagree": 0}, "on_each_pair's_order": {"agree": 3, "disagree": 0}, "mean_difference": 0.01, "mean_absolute_difference_as_percent_of_the_mean_size": 0.2, "mean_absolute_difference_in_changes_between_members_as_percent_of_their_mean_size": 4.2}, "PBEsol against r²SCAN+rVV10": {"on_each_member's_sign": {"agree": 3, "disagree": 0}, "on_each_pair's_order": {"agree": 3, "disagree": 0}, "mean_difference": -0.547, "mean_absolute_difference_as_percent_of_the_mean_size": 11.9, "mean_absolute_difference_in_changes_between_members_as_percent_of_their_mean_size": 10.4}, "LDA against r²SCAN+rVV10": {"on_each_member's_sign": {"agree": 3, "disagree": 0}, "on_each_pair's_order": {"agree": 3, "disagree": 0}, "mean_difference": -0.543, "mean_absolute_difference_as_percent_of_the_mean_size": 11.8, "mean_absolute_difference_in_changes_between_members_as_percent_of_their_mean_size": 16.7}, "HSE06 against r²SCAN+rVV10": {"on_each_member's_sign": {"agree": 3, "disagree": 0}, "on_each_pair's_order": {"agree": 3, "disagree": 0}, "mean_difference": 1.12, "mean_absolute_difference_as_percent_of_the_mean_size": 24.5, "mean_absolute_difference_in_changes_between_members_as_percent_of_their_mean_size": 6.3}}}, {"quantity": "the barrier to uniform reversal by the tetragonal structure, in meV per formula unit", "methods_and_checks": ["DFT, from structures that the learned potential PET-MAD proposed. Each semilocal functional has its own relaxations, and any other method is a single point on those of r²SCAN+rVV10. A barrier is its top over the starting state, so it leaves out the larger climb from any lower structure on the way. Barriers have no measured values. The nearest checks against measurements follow, for r²SCAN+rVV10. The steepest slope of a uniform reversal's energy against its polarisation, on the route where it's least, against the coercive fields along c of (111) HfO2 films with Ce, Y or Zr: 7.7 times as large on 5 values (mark 50%). This missed our marks. Films switch by nuclei and moving walls."], "members": [{"member": "Hf0.5Zr0.5O2", "r²SCAN+rVV10": 57.9, "r²SCAN": 57.0, "PBEsol": 55.0, "LDA": 52.5, "HSE06": 55.6}, {"member": "HfO2", "r²SCAN+rVV10": 79.2, "r²SCAN": 79.7, "PBEsol": 73.6, "LDA": 72.4, "HSE06": 73.7}, {"member": "ZrO2", "r²SCAN+rVV10": 40.0, "r²SCAN": 39.0, "PBEsol": 39.1, "LDA": 36.4, "HSE06": 39.1}], "agreement": {"margin": 2.0, "all methods": {"on_each_member's_sign": {"agree": 3, "disagree": 0}, "on_each_pair's_order": {"agree": 3, "disagree": 0}}, "r²SCAN against r²SCAN+rVV10": {"on_each_member's_sign": {"agree": 3, "disagree": 0}, "on_each_pair's_order": {"agree": 3, "disagree": 0}, "mean_difference": -0.467, "mean_absolute_difference_as_percent_of_the_mean_size": 1.4, "mean_absolute_difference_in_changes_between_members_as_percent_of_their_mean_size": 3.8}, "PBEsol against r²SCAN+rVV10": {"on_each_member's_sign": {"agree": 3, "disagree": 0}, "on_each_pair's_order": {"agree": 3, "disagree": 0}, "mean_difference": -3.13, "mean_absolute_difference_as_percent_of_the_mean_size": 5.3, "mean_absolute_difference_in_changes_between_members_as_percent_of_their_mean_size": 12.0}, "LDA against r²SCAN+rVV10": {"on_each_member's_sign": {"agree": 3, "disagree": 0}, "on_each_pair's_order": {"agree": 3, "disagree": 0}, "mean_difference": -5.27, "mean_absolute_difference_as_percent_of_the_mean_size": 8.9, "mean_absolute_difference_in_changes_between_members_as_percent_of_their_mean_size": 8.2}, "HSE06 against r²SCAN+rVV10": {"on_each_member's_sign": {"agree": 3, "disagree": 0}, "on_each_pair's_order": {"agree": 3, "disagree": 0}, "mean_difference": -2.9, "mean_absolute_difference_as_percent_of_the_mean_size": 4.9, "mean_absolute_difference_in_changes_between_members_as_percent_of_their_mean_size": 11.7}}}, {"quantity": "the barrier to uniform reversal across the cation planes, in meV per formula unit", "methods_and_checks": ["DFT, from structures that the learned potential PET-MAD proposed. Each semilocal functional has its own relaxations, and any other method is a single point on those of r²SCAN+rVV10. A barrier is its top over the starting state, so it leaves out the larger climb from any lower structure on the way. Barriers have no measured values. The nearest checks against measurements follow, for r²SCAN+rVV10. The steepest slope of a uniform reversal's energy against its polarisation, on the route where it's least, against the coercive fields along c of (111) HfO2 films with Ce, Y or Zr: 7.7 times as large on 5 values (mark 50%). This missed our marks. Films switch by nuclei and moving walls."], "members": [{"member": "Hf0.5Zr0.5O2", "r²SCAN+rVV10": 144.6, "r²SCAN": 157.5, "PBEsol": 147.6, "LDA": 142.6, "HSE06": 176.8}, {"member": "HfO2", "r²SCAN+rVV10": 163.7, "r²SCAN": 177.1, "PBEsol": 166.3, "LDA": 162.7, "HSE06": 194.7}, {"member": "ZrO2", "r²SCAN+rVV10": 127.4, "r²SCAN": 140.1, "PBEsol": 132.8, "LDA": 129.4, "HSE06": 160.9}], "agreement": {"margin": 2.0, "all methods": {"on_each_member's_sign": {"agree": 3, "disagree": 0}, "on_each_pair's_order": {"agree": 3, "disagree": 0}}, "r²SCAN against r²SCAN+rVV10": {"on_each_member's_sign": {"agree": 3, "disagree": 0}, "on_each_pair's_order": {"agree": 3, "disagree": 0}, "mean_difference": 13.0, "mean_absolute_difference_as_percent_of_the_mean_size": 9.0, "mean_absolute_difference_in_changes_between_members_as_percent_of_their_mean_size": 1.9}, "PBEsol against r²SCAN+rVV10": {"on_each_member's_sign": {"agree": 3, "disagree": 0}, "on_each_pair's_order": {"agree": 3, "disagree": 0}, "mean_difference": 3.67, "mean_absolute_difference_as_percent_of_the_mean_size": 2.5, "mean_absolute_difference_in_changes_between_members_as_percent_of_their_mean_size": 7.7}, "LDA against r²SCAN+rVV10": {"on_each_member's_sign": {"agree": 3, "disagree": 0}, "on_each_pair's_order": {"agree": 3, "disagree": 0}, "mean_difference": -0.333, "mean_absolute_difference_as_percent_of_the_mean_size": 1.1, "mean_absolute_difference_in_changes_between_members_as_percent_of_their_mean_size": 11.0}, "HSE06 against r²SCAN+rVV10": {"on_each_member's_sign": {"agree": 3, "disagree": 0}, "on_each_pair's_order": {"agree": 3, "disagree": 0}, "mean_difference": 32.2, "mean_absolute_difference_as_percent_of_the_mean_size": 22.2, "mean_absolute_difference_in_changes_between_members_as_percent_of_their_mean_size": 6.9}}}, {"quantity": "the barrier on the lowest free path found, in meV per formula unit", "methods_and_checks": ["DFT, from structures that the learned potential PET-MAD proposed. Each semilocal functional has its own relaxations, and any other method is a single point on those of r²SCAN+rVV10. A barrier is its top over the starting state, so it leaves out the larger climb from any lower structure on the way. On a free path the rows of atoms needn't reverse in step, so its barrier depends on the cell's size. The main method is r²SCAN+rVV10. The other methods have only the saddle that is highest in the main one. Barriers have no measured values. The nearest checks against measurements follow, for r²SCAN+rVV10. The steepest slope of a uniform reversal's energy against its polarisation, on the route where it's least, against the coercive fields along c of (111) HfO2 films with Ce, Y or Zr: 7.7 times as large on 5 values (mark 50%). This missed our marks. Films switch by nuclei and moving walls."], "members": [{"member": "Hf0.5Zr0.5O2", "note": "Its rows are in step at its top.", "r²SCAN+rVV10": 55.6, "r²SCAN": 55.0, "PBEsol": 52.7, "LDA": 49.2, "HSE06": 53.4}, {"member": "HfO2", "r²SCAN+rVV10": 61.5, "r²SCAN": 65.8, "PBEsol": 60.4, "LDA": 60.4}, {"member": "ZrO2", "note": "Its rows are in step at its top.", "r²SCAN+rVV10": 38.4, "r²SCAN": 37.7, "PBEsol": 37.3, "LDA": 33.2, "HSE06": 37.6}]}, {"quantity": "the polarisation that reverses by the tetragonal structure, in μC/cm²", "methods_and_checks": ["DFT, from structures that the learned potential PET-MAD proposed. Each semilocal functional has its own relaxations, and any other method is a single point on those of r²SCAN+rVV10. The nearest checks against measurements follow, for r²SCAN+rVV10. The polarisation by the tetragonal route, against spontaneous ones inferred from Y-doped HfO2 films: 12% off on 3 values (mark 20%). This met our marks. That polarisation, against √3 times the remanent one of (111) HfO2 films with Ce, Y or Zr: 2.1 times as large on 5 values (mark 20%); the changes are 46% off; 2 of 2 go the right way. This missed our marks. A remanent value counts only the part of a film that is polar and switches."], "members": [{"member": "Hf0.5Zr0.5O2", "r²SCAN+rVV10": 51.8, "r²SCAN": 49.9, "PBEsol": 52.4, "LDA": 54.4}, {"member": "HfO2", "r²SCAN+rVV10": 52.1, "r²SCAN": 50.2, "PBEsol": 52.4, "LDA": 54.7}, {"member": "ZrO2", "r²SCAN+rVV10": 51.4, "r²SCAN": 49.5, "PBEsol": 52.2, "LDA": 54.1}], "agreement": {"margin": 0.3, "all methods": {"on_each_member's_sign": {"agree": 3, "disagree": 0}, "on_each_pair's_order": {"agree": 0, "disagree": 0, "too_close_to_tell": 3}}, "r²SCAN against r²SCAN+rVV10": {"on_each_member's_sign": {"agree": 3, "disagree": 0}, "on_each_pair's_order": {"agree": 2, "disagree": 0, "too_close_to_tell": 1}, "mean_difference": -1.9, "mean_absolute_difference_as_percent_of_the_mean_size": 3.7, "mean_absolute_difference_in_changes_between_members_as_percent_of_their_mean_size": 0.0}, "PBEsol against r²SCAN+rVV10": {"on_each_member's_sign": {"agree": 3, "disagree": 0}, "on_each_pair's_order": {"agree": 0, "disagree": 0, "too_close_to_tell": 3}, "mean_difference": 0.567, "mean_absolute_difference_as_percent_of_the_mean_size": 1.1}, "LDA against r²SCAN+rVV10": {"on_each_member's_sign": {"agree": 3, "disagree": 0}, "on_each_pair's_order": {"agree": 1, "disagree": 0, "too_close_to_tell": 2}, "mean_difference": 2.63, "mean_absolute_difference_as_percent_of_the_mean_size": 5.1, "mean_absolute_difference_in_changes_between_members_as_percent_of_their_mean_size": 14.3}}}, {"quantity": "the polarisation that reverses across the cation planes, in μC/cm²", "methods_and_checks": ["DFT, from structures that the learned potential PET-MAD proposed. Each semilocal functional has its own relaxations, and any other method is a single point on those of r²SCAN+rVV10. The nearest checks against measurements follow, for r²SCAN+rVV10. The polarisation by the tetragonal route, against spontaneous ones inferred from Y-doped HfO2 films: 12% off on 3 values (mark 20%). This met our marks. That polarisation, against √3 times the remanent one of (111) HfO2 films with Ce, Y or Zr: 2.1 times as large on 5 values (mark 20%); the changes are 46% off; 2 of 2 go the right way. This missed our marks. A remanent value counts only the part of a film that is polar and switches."], "members": [{"member": "Hf0.5Zr0.5O2", "r²SCAN+rVV10": 66.7, "r²SCAN": 68.0, "PBEsol": 66.5, "LDA": 66.4}, {"member": "HfO2", "r²SCAN+rVV10": 67.4, "r²SCAN": 68.7, "PBEsol": 67.2, "LDA": 66.9}, {"member": "ZrO2", "r²SCAN+rVV10": 66.1, "r²SCAN": 67.4, "PBEsol": 65.9, "LDA": 65.8}], "agreement": {"margin": 0.3, "all methods": {"on_each_member's_sign": {"agree": 3, "disagree": 0}, "on_each_pair's_order": {"agree": 3, "disagree": 0}}, "r²SCAN against r²SCAN+rVV10": {"on_each_member's_sign": {"agree": 3, "disagree": 0}, "on_each_pair's_order": {"agree": 3, "disagree": 0}, "mean_difference": 1.3, "mean_absolute_difference_as_percent_of_the_mean_size": 1.9, "mean_absolute_difference_in_changes_between_members_as_percent_of_their_mean_size": 0.0}, "PBEsol against r²SCAN+rVV10": {"on_each_member's_sign": {"agree": 3, "disagree": 0}, "on_each_pair's_order": {"agree": 3, "disagree": 0}, "mean_difference": -0.2, "mean_absolute_difference_as_percent_of_the_mean_size": 0.3, "mean_absolute_difference_in_changes_between_members_as_percent_of_their_mean_size": 0.0}, "LDA against r²SCAN+rVV10": {"on_each_member's_sign": {"agree": 3, "disagree": 0}, "on_each_pair's_order": {"agree": 3, "disagree": 0}, "mean_difference": -0.367, "mean_absolute_difference_as_percent_of_the_mean_size": 0.5, "mean_absolute_difference_in_changes_between_members_as_percent_of_their_mean_size": 15.4}}}]}